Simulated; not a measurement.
{"formula": "TaFe5", "space_group": "F-43m", "property": "magnetic moments under pressure", "method": {"name": "r²SCAN, from cells of slightly less and more volume with the shape and atoms relaxed, at 0 K", "program": "dft", "known_error": "In our tests of r²SCAN on three strongly magnetic metals, the net moment's fall with pressure was within 12% of the measured one in two of them, but three times too small in YFe₂, and in 29 crystals whose d ln m/d ln V was 1 or more, another meta-GGA found no magnetic order in half, and typically differed by a factor of two in the rest."}, "notes": ["The values leave out spin–orbit coupling.", "The remaining notes are on the crystal's structure and ground state.", "r²SCAN can give a metal moments that are too large, or that the real one lacks, and can choose the wrong order."], "values": {"log_moment_slope_with_log_volume": 0.91, "hydrostatic_bulk_modulus_GPa": 180}, "structure": {"cell": {"a": 6.742}, "sites": [["Ta", "4a", 0, 0, 0], ["Fe", "4c", 0.25, 0.25, 0.25], ["Fe", "16e", 0.6247, 0.6247, 0.6247]], "relaxed_in": "r²SCAN", "starting_structure": "a calculated one from the Alexandria database"}, "ground_state": {"method": "r²SCAN", "program": "dft", "energy_above_hull_meV_per_atom": 0, "magnetic_order": "ferrimagnetic"}, "notes_on_the_results": {"notes": ["With 2% less and more volume (steps of 0.02 in ln V), and the shape and atoms relaxed, in the same magnetic order, the pressure changes by +3.76 and −3.43 GPa, which is a bulk modulus of 180 GPa.", "The integral of the spin density's size, which is 2.49 μB per atom, changes by −1.84% when squeezed and by +1.81% when stretched, so d ln m/d ln V is 0.91. The net moment changes by −0.156 and +0.155 μB per formula unit."]}, "run_times": {"this_property": ["r²SCAN relaxation in a fixed cell, 3 runs (6 atoms, 11×11×11 k-mesh, spin-polarised): from 8 s (1 step) to 11 s (3 steps) on 16 vCPUs (Intel Xeon), summing to 29 s."]}}